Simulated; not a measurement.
{"material": "P4/mbm Nb₃B₂(110) on P4₂/ncm AuBr(001)", "family": "metals on semiconductors and insulators", "design": {"substrate": "AuBr", "film": "Nb3B2", "fit": 1}, "method": "One abrupt interface between two stoichiometric slabs in vacuum, at 0 K, with the film strained to the substrate. Indices are on the axes of each space group's standard setting. Each crystal was relaxed beforehand in r²SCAN+rVV10 in VASP. The learned potential PET-MAD ranked its faces and endings, and with D3 chose the arrangement, and but for magnetic metals and some other magnets set the film's thinning and inner displacements and each slab's far face, which DFT holds as they are. r²SCAN+rVV10 in our DFT code (PAW, 480 eV, dipole correction) relaxed up to 6 Å on each side of the interface, and the same atoms of each slab alone, for up to three pairs of endings. The values are those of the pair with the highest work of separation less the cost of its two cuts, which is the potential's less what the bare slabs gain in DFT. Band edges are those of the unstrained bulk crystals in HSE06, plus any spin–orbit shift from r²SCAN in VASP, lined up by the atoms' potentials in each slab's middle, and followed to the interface along any field there.", "check_against_measurements": {"summary": "The barriers were compared with published measurements on 249 pairs, whatever face was measured and with a pair's two barriers related by its measured gap, and were 0.45 eV off for electrons and 0.53 for holes (root mean square), with the largest misses on wide gaps. Their differences between two substrates under one metal beat predicting none, though for electrons only narrowly without the gaps of over 5 eV, but those between two metals on one substrate didn't: they were 0.44 eV off against 0.38, though 70% of those measured at 0.2 eV or more had the right sign. The works were compared with those of 62 pairs, mostly from liquid drops on ceramics or glass and then raised by 28% (the median by which the solid metals' calculated surface energies exceed their liquids' measured surface tensions), and were 0.76 J/m² too high on average, most of all on nitrides, SiC and diamond, and their differences were worse than predicting none (1.04 against 0.54 J/m²). The dipole is unchecked. Where two metals' barriers were calculated to differ by 0.65 eV or more, the measured difference was typically a third of that, so a ranking of metals is the calculation's, and may not hold in real contacts. The 25 electron barriers that were calculated at 0.6 eV or less, with 1.5 eV or more for holes, were 0.5 eV too low on average. About a fifth of the library was added after this comparison: most of its magnets, ordered alloys and semimetals, every crystal of over 24 atoms, and those with Pr, Nd or a noble gas. Eleven electron barriers with those metals, seven of them Cr's, were then 0.77 eV off, or 0.43 without Cr on BN, which was 2.2 eV too low. Three more were stopped unfinished.", "properties": {"electron barrier": {"bar": "missed, with an error in a change of substrate of 0.63 eV, against a bar of 0.40 and 1.31 for predicting no change", "least_change_taken_as_resolved": "0.65 eV"}, "hole barrier": {"bar": "missed, with an error in a change of substrate of 0.80 eV, against a bar of 0.40 and 1.71 for predicting no change", "least_change_taken_as_resolved": "0.8 eV"}}, "failed": {"a barrier's change between two metals on one substrate": "an error of 0.44 eV, against a bar of 0.40 and 0.38 for predicting no change", "work of separation": "an error in a change of 1.04 J/m², against a bar of 0.45 and 0.54 for predicting no change"}}, "known_limit": "Against measurements of liquid metals on crystals with a gap, this method's works of separation did worse than predicting no change. They are those of ideal, clean faces, and can be many times the measured ones, above all on diamond, SiC and nitrides.", "warnings": ["Nothing tests how far the two crystals would react in time, or whether this interface could be grown. Other faces, endings or oxygen contents can give very different values."], "caution": "Some of these results are doubtful; see the notes after them.", "substrate": {"formula": "AuBr", "space_group": "P4_2/ncm", "lattice_lengths_A": [4.184, 4.184, 12.564], "face": "(001)", "cells_in_the_ending": 1, "outer_planes_before_relaxing": "Br, Au₂ at 2.0 Å", "on_the_relaxed_bare_face": "each element's outermost atom lies at a depth of 0.0 Å for Br and 2.0 Å for Au", "hse06_gap_eV": 2.5, "r2scan_rvv10_gap_without_spin_orbit_coupling_eV": 1.82, "spin_orbit_coupling_included": true, "bare_ionisation_energy_eV": 5.8, "bare_electron_affinity_eV": 3.3}, "film": {"formula": "Nb3B2", "space_group": "P4/mbm", "lattice_lengths_A": [6.195, 6.195, 3.289], "face": "(110)", "cells_in_the_ending": 1, "outer_planes_before_relaxing": "Nb, Nb at 0.6 Å, B at 1.3 Å, Nb₂B₂ at 2.2 Å (the cut goes through a plane of Nb₂, and leaves it partly filled, with Nb)", "on_the_relaxed_bare_face": "each element's outermost atom lies at a depth of 0.0 Å for Nb and 1.4 Å for B", "note": "The lattice lengths are the unstrained crystal's, and the bare levels the strained film's.", "bare_work_function_eV": 3.78}, "fit": "4 cells of Nb₃B₂(110) on 6 of AuBr(001), with [1-10] along [100], in 105.0 Å² and 192 atoms; the film is strained by −4.5% and −4.6% in the plane and +2.8% along its normal", "values": {"electron_barrier_eV": 2.11, "hole_barrier_eV": 0.39, "work_of_separation_J_per_m2": 2.56, "shortest_distance_across_A": 2.59, "interface_dipole_eV": -1.64}, "standard_errors": {}, "definitions": {"electron_barrier_eV": "The substrate's conduction edge less the Fermi level.", "hole_barrier_eV": "The Fermi level less the substrate's valence edge.", "work_of_separation_J_per_m2": "The energy to part the interface into two relaxed slabs, with the film still strained.", "shortest_distance_across_A": "The shortest distance between an atom of the substrate and one of the film.", "interface_dipole_eV": "How far joining raises the film's levels against the substrate's, from where a common vacuum level puts them."}, "search": ["the learned potential PET-MAD, with D3's dispersion, relaxed 30 placings of 3 pairs of endings, and has a work of separation of 2.71 J/m² for this one", "AuBr ends, before relaxing and in one cell of its face, in Br, Au₂ at 2.0 Å", "Nb₃B₂ ends, before relaxing and in one cell of its face, in Nb, Nb at 0.6 Å, B at 1.3 Å, Nb₂B₂ at 2.2 Å (the cut goes through a plane of Nb₂, and leaves it partly filled, with Nb)"], "other_endings": [], "bonding": "shortest distance across 2.59 Å (Nb–Br, the film's atom first); contacts within 1.17 times their covalent radii and 0.7 Å of both atoms' shortest: Nb–Br 12.4 per nm² at 2.59–2.91 Å, Nb–Au 13.3 per nm² at 2.74–3.07 Å", "structure": {"cell_A": [[8.367, 0.0, 0.0], [0.0, 12.551, 0.0], [0.0, 0.0, 44.8]], "symbols": "Br Au Au Br Br Au Au Br Br Au Au Br Br Au Au Br Br Au Au Br Br Au Au Br Br Au Au Br Br Au Au Br Br Au Au Br Br Au Au Br Br Au Au Br Br Au Au Br Br Au Au Br Br Au Au Br Br Au Au Br Br Au Au Br Br Au Au Br Br Au Au Br Nb Nb B Nb Nb B B B Nb Nb Nb Nb B Nb Nb B B B Nb Nb Nb Nb B Nb Nb B B B Nb Nb Nb Nb B Nb Nb B B B Nb Nb Nb Nb B Nb Nb B B B Nb Nb Nb Nb B Nb Nb B B B Nb Nb Nb Nb B Nb Nb B B B Nb Nb Nb Nb B Nb Nb B B B Nb Nb Nb Nb B Nb Nb B B B Nb Nb Nb Nb B Nb Nb B B B Nb Nb Nb Nb B Nb Nb B B B Nb Nb Nb Nb B Nb Nb B B B Nb Nb", "substrate_atoms": 72, "positions_from_the_learned_potential_A": [[0.0, 2.09, 6.63], [1.05, 1.04, 8.62], [3.14, 3.13, 8.63], [2.09, 12.54, 10.61], [0.0, 2.09, 12.91], [3.14, 1.05, 14.9], [1.05, 3.14, 14.9], [2.09, 0.0, 16.88], [0.88, 2.33, 20.31], [1.42, 1.63, 22.95], [3.52, 3.73, 21.13], [3.84, 0.1, 24.09], [0.0, 6.27, 6.63], [1.05, 5.22, 8.62], [3.14, 7.31, 8.63], [2.09, 4.18, 10.61], [0.0, 6.28, 12.91], [3.14, 5.23, 14.9], [1.05, 7.32, 14.9], [2.09, 4.18, 16.88], [8.19, 5.97, 19.11], [2.62, 6.23, 21.09], [1.85, 8.76, 20.71], [4.05, 5.73, 24.36], [0.0, 10.46, 6.63], [1.05, 9.41, 8.62], [3.14, 11.5, 8.63], [2.09, 8.36, 10.61], [0.0, 10.46, 12.91], [3.14, 9.41, 14.9], [1.05, 11.5, 14.9], [2.09, 8.37, 16.88], [5.24, 10.65, 20.94], [1.3, 7.53, 23.05], [1.24, 10.9, 22.84], [3.77, 9.25, 24.02], [4.19, 2.09, 6.63], [5.23, 1.04, 8.62], [7.32, 3.13, 8.63], [6.28, 12.54, 10.61], [4.18, 2.09, 12.91], [7.32, 1.05, 14.9], [5.23, 3.14, 14.9], [6.28, 0.0, 16.88], [4.47, 1.6, 20.03], [6.83, 2.17, 20.12], [1.56, 4.46, 22.94], [6.71, 1.3, 23.21], [4.19, 6.27, 6.63], [5.23, 5.22, 8.62], [7.32, 7.31, 8.63], [6.28, 4.18, 10.61], [4.18, 6.28, 12.91], [7.32, 5.23, 14.9], [5.23, 7.32, 14.9], [6.28, 4.18, 16.88], [4.21, 6.39, 18.87], [5.92, 4.8, 20.21], [7.51, 7.27, 21.03], [6.82, 4.53, 23.12], [4.19, 10.46, 6.63], [5.23, 9.41, 8.62], [7.32, 11.5, 8.63], [6.28, 8.36, 10.61], [4.18, 10.46, 12.91], [7.32, 9.41, 14.9], [5.23, 11.5, 14.9], [6.28, 8.37, 16.88], [1.24, 11.15, 20.24], [4.69, 8.41, 20.2], [6.77, 10.82, 23.05], [6.57, 7.78, 23.3], [8.34, 9.23, 38.17], [2.15, 10.82, 37.5], [6.38, 9.25, 36.8], [7.83, 10.82, 35.98], [4.86, 10.82, 36.14], [1.25, 9.25, 36.07], [3.02, 9.25, 36.01], [6.29, 9.25, 35.04], [2.12, 10.82, 34.42], [4.21, 9.25, 33.84], [0.04, 9.25, 33.78], [6.3, 10.82, 33.16], [2.13, 9.25, 32.52], [3.62, 10.82, 31.56], [0.63, 10.82, 31.56], [5.42, 9.24, 31.56], [7.2, 9.26, 31.56], [2.13, 9.25, 30.63], [6.3, 10.82, 29.97], [0.05, 9.25, 29.35], [4.22, 9.25, 29.31], [2.12, 10.82, 28.7], [6.31, 9.25, 28.1], [7.84, 10.82, 27.14], [4.87, 10.81, 27.02], [1.27, 9.25, 27.01], [3.01, 9.25, 27.16], [6.4, 9.24, 26.37], [2.27, 10.83, 25.53], [8.23, 9.28, 24.8], [8.34, 12.37, 38.17], [2.15, 1.41, 37.5], [6.38, 12.39, 36.8], [7.83, 1.4, 35.98], [4.86, 1.4, 36.14], [1.25, 12.39, 36.07], [3.02, 12.39, 36.01], [6.29, 12.39, 35.04], [2.12, 1.4, 34.42], [4.21, 12.39, 33.84], [0.04, 12.39, 33.78], [6.3, 1.4, 33.16], [2.13, 12.39, 32.52], [3.62, 1.4, 31.56], [0.63, 1.4, 31.56], [5.42, 12.38, 31.56], [7.2, 12.39, 31.56], [2.13, 12.39, 30.62], [6.3, 1.41, 29.96], [0.04, 12.39, 29.34], [4.22, 12.39, 29.3], [2.12, 1.41, 28.7], [6.3, 12.39, 28.1], [7.81, 1.4, 27.14], [4.83, 1.38, 26.97], [1.25, 12.38, 27.03], [3.0, 12.38, 27.16], [6.39, 12.38, 26.37], [2.16, 1.38, 25.59], [8.2, 12.39, 24.78], [8.34, 2.95, 38.17], [2.15, 4.55, 37.5], [6.38, 2.97, 36.8], [7.83, 4.54, 35.98], [4.86, 4.54, 36.14], [1.25, 2.97, 36.07], [3.02, 2.97, 36.01], [6.29, 2.97, 35.04], [2.12, 4.54, 34.42], [4.21, 2.97, 33.84], [0.04, 2.97, 33.78], [6.3, 4.54, 33.16], [2.13, 2.97, 32.52], [3.62, 4.54, 31.56], [0.63, 4.54, 31.56], [5.42, 2.97, 31.56], [7.2, 2.98, 31.56], [2.13, 2.97, 30.62], [6.3, 4.54, 29.96], [0.03, 2.97, 29.34], [4.21, 2.97, 29.28], [2.11, 4.53, 28.71], [6.26, 2.97, 28.06], [7.81, 4.54, 27.14], [4.83, 4.57, 26.94], [1.23, 2.97, 27.05], [2.99, 2.98, 27.09], [6.37, 2.97, 26.33], [2.13, 4.55, 25.62], [8.12, 2.96, 24.74], [8.34, 6.09, 38.17], [2.15, 7.68, 37.5], [6.38, 6.11, 36.8], [7.83, 7.68, 35.98], [4.86, 7.68, 36.14], [1.25, 6.11, 36.07], [3.02, 6.11, 36.01], [6.29, 6.11, 35.04], [2.12, 7.68, 34.42], [4.21, 6.11, 33.84], [0.04, 6.11, 33.78], [6.3, 7.68, 33.16], [2.13, 6.11, 32.52], [3.62, 7.68, 31.56], [0.63, 7.68, 31.56], [5.42, 6.11, 31.56], [7.2, 6.12, 31.56], [2.13, 6.11, 30.63], [6.3, 7.68, 29.96], [0.04, 6.11, 29.35], [4.22, 6.1, 29.3], [2.12, 7.68, 28.71], [6.3, 6.11, 28.1], [7.85, 7.69, 27.13], [4.86, 7.69, 27.05], [1.24, 6.11, 27.05], [2.98, 6.12, 27.2], [6.41, 6.13, 26.39], [2.29, 7.67, 25.59], [8.15, 6.08, 24.79]], "relaxed_positions_A": [[0.0, 2.09, 6.63], [1.05, 1.04, 8.62], [3.14, 3.13, 8.63], [2.09, 12.54, 10.61], [0.0, 2.09, 12.91], [3.14, 1.05, 14.9], [1.05, 3.14, 14.9], [2.09, 0.0, 16.88], [0.8, 2.16, 20.19], [1.41, 1.7, 22.89], [3.53, 3.69, 21.13], [3.83, 0.14, 24.07], [0.0, 6.27, 6.63], [1.05, 5.22, 8.62], [3.14, 7.31, 8.63], [2.09, 4.18, 10.61], [0.0, 6.28, 12.91], [3.14, 5.23, 14.9], [1.05, 7.32, 14.9], [2.09, 4.18, 16.88], [8.18, 5.9, 19.16], [2.69, 6.21, 21.1], [1.88, 8.7, 20.69], [4.07, 5.81, 24.41], [0.0, 10.46, 6.63], [1.05, 9.41, 8.62], [3.14, 11.5, 8.63], [2.09, 8.36, 10.61], [0.0, 10.46, 12.91], [3.14, 9.41, 14.9], [1.05, 11.5, 14.9], [2.09, 8.37, 16.88], [5.24, 10.69, 20.82], [1.29, 7.48, 23.01], [1.16, 10.93, 22.81], [3.72, 9.34, 23.96], [4.19, 2.09, 6.63], [5.23, 1.04, 8.62], [7.32, 3.13, 8.63], [6.28, 12.54, 10.61], [4.18, 2.09, 12.91], [7.32, 1.05, 14.9], [5.23, 3.14, 14.9], [6.28, 0.0, 16.88], [4.39, 1.63, 19.9], [6.76, 2.12, 20.05], [1.62, 4.48, 22.91], [6.68, 1.3, 23.2], [4.19, 6.27, 6.63], [5.23, 5.22, 8.62], [7.32, 7.31, 8.63], [6.28, 4.18, 10.61], [4.18, 6.28, 12.91], [7.32, 5.23, 14.9], [5.23, 7.32, 14.9], [6.28, 4.18, 16.88], [4.25, 6.37, 18.85], [5.9, 4.77, 20.2], [7.48, 7.28, 21.04], [6.8, 4.54, 23.06], [4.19, 10.46, 6.63], [5.23, 9.41, 8.62], [7.32, 11.5, 8.63], [6.28, 8.36, 10.61], [4.18, 10.46, 12.91], [7.32, 9.41, 14.9], [5.23, 11.5, 14.9], [6.28, 8.37, 16.88], [1.33, 11.1, 20.21], [4.71, 8.43, 20.11], [6.78, 10.81, 22.95], [6.52, 7.82, 23.29], [8.34, 9.23, 38.22], [2.15, 10.82, 37.55], [6.38, 9.25, 36.84], [7.83, 10.82, 36.02], [4.86, 10.82, 36.18], [1.25, 9.25, 36.12], [3.02, 9.25, 36.05], [6.29, 9.25, 35.09], [2.12, 10.82, 34.47], [4.21, 9.25, 33.88], [0.04, 9.25, 33.83], [6.3, 10.82, 33.21], [2.12, 9.25, 32.57], [3.62, 10.82, 31.61], [0.63, 10.82, 31.61], [5.42, 9.25, 31.61], [7.2, 9.26, 31.61], [2.14, 9.25, 30.65], [6.3, 10.82, 30.0], [0.04, 9.26, 29.36], [4.22, 9.26, 29.33], [2.13, 10.82, 28.7], [6.32, 9.25, 28.1], [7.85, 10.82, 27.09], [4.86, 10.81, 27.03], [1.27, 9.26, 27.01], [3.02, 9.26, 27.14], [6.37, 9.23, 26.34], [2.26, 10.82, 25.51], [8.2, 9.28, 24.78], [8.34, 12.37, 38.22], [2.15, 1.41, 37.55], [6.38, 12.39, 36.84], [7.83, 1.4, 36.02], [4.86, 1.41, 36.18], [1.25, 12.39, 36.12], [3.02, 12.39, 36.05], [6.29, 12.39, 35.09], [2.12, 1.41, 34.47], [4.21, 12.39, 33.88], [0.04, 12.39, 33.83], [6.3, 1.41, 33.21], [2.12, 12.39, 32.57], [3.62, 1.41, 31.61], [0.63, 1.41, 31.61], [5.42, 12.38, 31.61], [7.2, 12.4, 31.61], [2.14, 12.39, 30.65], [6.3, 1.41, 29.99], [0.04, 12.39, 29.35], [4.22, 12.39, 29.32], [2.13, 1.41, 28.7], [6.31, 12.39, 28.1], [7.82, 1.41, 27.12], [4.83, 1.39, 26.99], [1.24, 12.39, 27.03], [3.0, 12.37, 27.14], [6.38, 12.39, 26.35], [2.13, 1.38, 25.57], [8.19, 12.42, 24.75], [8.34, 2.96, 38.22], [2.15, 4.55, 37.55], [6.38, 2.98, 36.84], [7.83, 4.54, 36.02], [4.86, 4.54, 36.18], [1.25, 2.98, 36.12], [3.02, 2.98, 36.05], [6.29, 2.97, 35.09], [2.12, 4.54, 34.47], [4.21, 2.98, 33.88], [0.04, 2.98, 33.83], [6.3, 4.54, 33.21], [2.12, 2.98, 32.57], [3.62, 4.54, 31.61], [0.63, 4.54, 31.61], [5.42, 2.97, 31.61], [7.2, 2.98, 31.61], [2.14, 2.97, 30.65], [6.29, 4.54, 29.99], [0.03, 2.97, 29.36], [4.21, 2.98, 29.3], [2.12, 4.54, 28.71], [6.28, 2.98, 28.08], [7.83, 4.54, 27.12], [4.82, 4.56, 26.93], [1.22, 2.98, 27.05], [2.99, 2.98, 27.07], [6.38, 2.96, 26.32], [2.12, 4.57, 25.6], [8.16, 3.02, 24.72], [8.34, 6.09, 38.22], [2.15, 7.69, 37.55], [6.38, 6.11, 36.84], [7.83, 7.68, 36.02], [4.86, 7.68, 36.18], [1.25, 6.11, 36.12], [3.02, 6.11, 36.05], [6.29, 6.11, 35.09], [2.12, 7.68, 34.47], [4.21, 6.11, 33.88], [0.04, 6.11, 33.83], [6.3, 7.68, 33.21], [2.12, 6.11, 32.57], [3.62, 7.68, 31.61], [0.63, 7.68, 31.61], [5.42, 6.11, 31.61], [7.2, 6.12, 31.61], [2.13, 6.11, 30.65], [6.3, 7.68, 30.0], [0.03, 6.11, 29.36], [4.22, 6.11, 29.33], [2.13, 7.69, 28.72], [6.3, 6.11, 28.11], [7.86, 7.69, 27.12], [4.85, 7.68, 27.09], [1.24, 6.12, 27.04], [2.98, 6.12, 27.2], [6.42, 6.14, 26.37], [2.28, 7.69, 25.56], [8.14, 6.05, 24.78]], "largest_force_eV_per_A": 0.042}, "notes_on_the_results": {"warnings": ["The joined cell has rearranged, moving an atom of Br in AuBr by 3.5 Å, and another search could end elsewhere.", "The crystals have begun to react or mix, and the values include that. These atoms have lost at least half of their shortest bonds to their own crystal, and are bonded to the other: 3 Br of AuBr (from Au to Nb) and 1 Au of AuBr (from Br to Nb).", "The calculated cell of AuBr differs in shape from its measured one by over 5%, so the fit and the strains may not be the real crystal's.", "In the joined cell, through much of the slab of AuBr, some distances between neighbours have changed by about 0.7 Å beyond any strain, so it may no longer have the structure that is named."]}, "run_times": ["structure search with the learned potential PET-MAD and D3 (192 atoms): 648 s on 16 vCPUs (AMD EPYC).", "r²SCAN+rVV10 potentials and edges of a bulk crystal in our DFT code (8 atoms): 5 s on 16 vCPUs (AMD EPYC).", "HSE06 band edges of a bulk crystal in our DFT code (8 atoms): 9 s on 16 vCPUs (AMD EPYC).", "r²SCAN+rVV10 relaxation of a slab in our DFT code, 3 runs (72 to 192 atoms): 43 to 528 s each on 16 vCPUs (Intel Xeon).", "r²SCAN+rVV10 single point of a slab in our DFT code (192 atoms): 264 s on 60 vCPUs (AMD EPYC).", "r²SCAN+rVV10 single point of a slab in our DFT code, 2 runs (72 to 120 atoms): 93 to 305 s each on 16 vCPUs (Intel Xeon)."]}